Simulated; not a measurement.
{"formula": "Ge3SeS2", "space_group": "P2_1/m", "property": "point defect", "of": {"defect": "interstitial S"}, "method": {"name": "HSE06 supercell at one k-point, with the atoms held where r²SCAN+rVV10 left them after a search in PBEsol, and corrected for its size", "program": "VASP 6.6.1, with our DFT code for the band gap and the permittivities, and pydefect 0.10.1 for the correction"}, "notes": ["Charges from 0 to −2 were calculated, in a supercell of 72 atoms whose images lie 11.6 Å apart. There, at one mean-value k-point, away from Γ, VASP relaxed nine defect structures with PBEsol, and then, with r²SCAN+rVV10, the best at each charge that the defect held. A relaxation stops, often at its first step in the second functional, once it is predicted to gain under 4 meV more in the first or 8 meV in the second, and that gain is counted. One that runs out of steps may have up to 50 meV left. The size correction (after Kumagai and Oba) uses a static permittivity of 18 to 32 by axis.", "Only its likeliest places were calculated, so a lower one may have been missed. Only the nearest neighbours are listed, so longer bonds may be left out."], "caution": "Some of these results are doubtful; see the notes after them.", "structure": {"cell": {"a": 5.785, "b": 3.664, "c": 12.435, "beta": 98.87}, "sites": [["Ge", "2e", 0.1215, 0.25, 0.1519], ["Ge", "2e", 0.255, 0.25, 0.4931], ["Ge", "2e", 0.3393, 0.25, 0.8312], ["Se", "2e", 0.5227, 0.25, 0.2841], ["S", "2e", 0.7333, 0.25, 0.9491], ["S", "2e", 0.9478, 0.25, 0.6117]], "relaxed_in": "r²SCAN+rVV10", "starting_structure": "a calculated one from the Alexandria database"}, "values": {"host_band_gap_eV": 0.9, "stable_charges": [0, -2], "further_charges_may_be_stable": true, "transition_levels": [{"charges": "0/-2", "above_valence_band_eV": 0.8, "below_conduction_band_eV": 0.1}]}, "ground_state": {"method": "r²SCAN+rVV10", "program": "our DFT code", "energy_above_hull_meV_per_atom": 64, "magnetic_order": "none"}, "notes_on_the_results": {"notes": ["VASP then ran HSE06 on two of the defect's structures and on the perfect cell, with the atoms held. Those are the states that were stable in r²SCAN or might become so, and the hybrid hasn't tested any other charge. The valence-band top is the perfect cell's highest level, moved by r²SCAN's step from its k-point to the true top, and the gap of 0.9 eV is HSE06's by our DFT code.", "As the Fermi level rises through the gap, the defect's charge goes from 0 to −2. (0/−2) lies 0.80 eV above the valence-band top and 0.10 eV below the conduction-band bottom. It takes more than one electron at once, and there the charge −1 lies at most 0.10 eV higher (which is what a free electron adds to the charge of 0), so the size of any negative U isn't known. No positive state was found to be stable in the gap.", "Counting from the valence-band top, the study from r²SCAN+rVV10's energies, in the same gap, has (0/−2) at 0.72 eV.", "At a charge of −2, it has 3 Ge at 2.24 to 2.53 Å, and one Ge atom has moved 1.4 Å away from it. At a charge of 0, it has 1 S at 2.03 Å and 1 Ge at 2.38 Å, and one S atom has moved 0.9 Å away from it.", "No run was made at a positive charge, since the search stops where PBEsol shows no level of the defect's own for more holes, so such a state isn't ruled out. That near the conduction-band bottom, and at so high a charge, (0/−2) may not lie in the gap at all, given the error of the correction for the cell's size.", "The remaining notes are on the crystal's structure and ground state.", "At its size, the gap in r²SCAN+rVV10 is typically 20 to 40% too narrow, by our tests, and can be under half the real one."], "on_the_method": {"known_error": "This sort of defect wasn't checked systematically, but donors' levels deeper than 0.1 eV were 0.3 eV from measured ones on average, and anion vacancies' 0.5 eV."}}, "run_times": {"this_property": ["Our DFT code, r²SCAN single point, 2 runs (12 atoms): 9 s (40 k-points) and 20 s (144 k-points) on 4 vCPUs (AMD EPYC).", "Our DFT code, r²SCAN single point with band energies (12 atoms, 100 k-points, bands at 148 k-points): 15 s on 16 vCPUs (AMD EPYC).", "Our DFT code, r²SCAN single point with band energies, 2 runs (12 atoms, 100 k-points): 17 s (bands at 22 k-points) and 17 s (bands at 30 k-points) on 4 vCPUs (AMD EPYC).", "Our DFT code, HSE06 single point with band energies (12 atoms, 70 k-points, bands at 6 k-points): 3.4 min on 16 vCPUs (AMD EPYC).", "Our DFT code, r²SCAN single point with band energies (12 atoms, 70 k-points, bands at 4 k-points): 19 s on 4 vCPUs (AMD EPYC).", "Our DFT code, r²SCAN DFPT Γ-point phonons, permittivity and Born charges with their ground state (12 atoms, 100 k-points, further k-points of its own for the field's response): 1.7 min on 16 vCPUs (AMD EPYC).", "pydefect, finite-size charge corrections, 6 runs: 2 to 3 s each on 4 vCPUs (AMD EPYC), summing to 16 s.", "Its runs, timed or not, include those on the perfect crystal, and the semilocal search for the defect's structures."]}}